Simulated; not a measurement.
{"series": "Cr on Si's site in different crystals", "what_changes": "the host, in order of its band gap", "about": "These values are gathered from the members' own records, and the series may have further members that aren't given here. A pair of members is compared in the methods that have both. The methods disagree on it if two put it in opposite orders, each by more than any stated margin, and it's otherwise too close to tell if one is within that margin. Signs are counted likewise. A percentage is null where the mean size is within the margin. Agreement between methods doesn't show that they're right.", "quantities": [{"quantity": "the donor level, at which it stops being positive, in eV below the conduction-band bottom", "methods_and_checks": ["Each member is one guest atom in a supercell at one k-point, corrected for the cell's size, and usually by a larger cell in r²SCAN, which in narrow gaps has four. With VASP its structures were searched for in PBEsol and relaxed in r²SCAN, with rVV10 where that is named. The hybrids HSE06 and DD-RSH-CAM, in our DFT code, start mainly from those and from each other's, and r²SCAN's levels are set against HSE06's band edges, so the three aren't independent. Spin–orbit coupling is left out. Where an element has several sites, members may be on different ones. A value that isn't settled is left out, and the members' own records have further doubts. On 104 measured levels r²SCAN was 14% of the gap off on average, which passed our mark. It missed on 3d metals on a site and in Ge. On 105 measured levels HSE06 was 13% of the gap off on average, which passed our mark. It missed on 3d metals on a site, on interstitials and in Ge. On 98 measured levels DD-RSH-CAM was 16% of the gap off on average, which passed our mark. It missed on 3d metals on a site, on interstitials, in Ge, on single acceptors, on interstitial hydrogen and on 3d metals. The tests of the method as it's run here weren't blind: the calculation, and our rules for which values count, were refined after results on those cases had been seen, though nothing was fitted to them. In earlier blind tests against measurement, all three passed our mark on hydrogen and missed it on single donors, and r²SCAN passed it on 3d metals and missed it on single acceptors. A level in the gap is never negative, so the tally of signs says nothing here."], "members": [{"member": "GeSi3 (P-4m2)", "note": "None was found in each method."}, {"member": "GeSi (F-43m)", "note": "None was found in HSE06. None is counted, though there may be one, in r²SCAN. It isn't settled in DD-RSH-CAM."}, {"member": "Si (Fd-3m)", "note": "None is counted, though there may be one, in r²SCAN. It isn't settled in HSE06 and DD-RSH-CAM."}, {"member": "SiC (F-43m)", "note": "None was found in DD-RSH-CAM.", "r²SCAN": 1.64, "HSE06": 2.08}, {"member": "SiC (P6_3mc)", "note": "None was found in DD-RSH-CAM.", "r²SCAN": 2.64, "HSE06": 3.08}, {"member": "Si2CN4 (Aea2)", "r²SCAN": 4.64, "HSE06": 5.15, "DD-RSH-CAM": 6.59}, {"member": "Si3N4 (P6_3/m)", "r²SCAN": 4.71, "HSE06": 5.25, "DD-RSH-CAM": 6.32}, {"member": "ZrSiO4 (I4_1/amd)", "r²SCAN": 4.06, "HSE06": 4.53, "DD-RSH-CAM": 6.07}, {"member": "Si3N4 (P31c)", "r²SCAN": 5.24, "HSE06": 5.77, "DD-RSH-CAM": 6.71}, {"member": "Si2ON2 (Cmc2_1)", "r²SCAN": 5.3, "HSE06": 5.82, "DD-RSH-CAM": 7.09}, {"member": "SiO2 (P3_221)", "r²SCAN": 5.67, "HSE06": 6.25, "DD-RSH-CAM": 8.92}], "agreement": {"margin": 0.05, "all methods": {"on_each_member's_sign": {"agree": 8, "disagree": 0}, "on_each_pair's_order": {"agree": 26, "disagree": 1, "too_close_to_tell": 1}}, "HSE06 against r²SCAN": {"on_each_member's_sign": {"agree": 8, "disagree": 0}, "on_each_pair's_order": {"agree": 27, "disagree": 0, "too_close_to_tell": 1}, "mean_difference": 0.504, "mean_absolute_difference_as_percent_of_the_mean_size": 11.9, "mean_absolute_difference_in_changes_between_members_as_percent_of_their_mean_size": 3.7}, "DD-RSH-CAM against r²SCAN": {"on_each_member's_sign": {"agree": 6, "disagree": 0}, "on_each_pair's_order": {"agree": 14, "disagree": 1}, "mean_difference": 2.01, "mean_absolute_difference_as_percent_of_the_mean_size": 40.8, "mean_absolute_difference_in_changes_between_members_as_percent_of_their_mean_size": 97.2}}}, {"quantity": "the acceptor level, at which it turns negative, in eV above the valence-band top", "methods_and_checks": ["Each member is one guest atom in a supercell at one k-point, corrected for the cell's size, and usually by a larger cell in r²SCAN, which in narrow gaps has four. With VASP its structures were searched for in PBEsol and relaxed in r²SCAN, with rVV10 where that is named. The hybrids HSE06 and DD-RSH-CAM, in our DFT code, start mainly from those and from each other's, and r²SCAN's levels are set against HSE06's band edges, so the three aren't independent. Spin–orbit coupling is left out. Where an element has several sites, members may be on different ones. A value that isn't settled is left out, and the members' own records have further doubts. On 104 measured levels r²SCAN was 14% of the gap off on average, which passed our mark. It missed on 3d metals on a site and in Ge. On 105 measured levels HSE06 was 13% of the gap off on average, which passed our mark. It missed on 3d metals on a site, on interstitials and in Ge. On 98 measured levels DD-RSH-CAM was 16% of the gap off on average, which passed our mark. It missed on 3d metals on a site, on interstitials, in Ge, on single acceptors, on interstitial hydrogen and on 3d metals. The tests of the method as it's run here weren't blind: the calculation, and our rules for which values count, were refined after results on those cases had been seen, though nothing was fitted to them. In earlier blind tests against measurement, all three passed our mark on hydrogen and missed it on single donors, and r²SCAN passed it on 3d metals and missed it on single acceptors. A level in the gap is never negative, so the tally of signs says nothing here."], "members": [{"member": "GeSi3 (P-4m2)", "r²SCAN": 0.9, "HSE06": 0.74, "DD-RSH-CAM": 0.65}, {"member": "GeSi (F-43m)", "r²SCAN": 0.77, "HSE06": 0.63, "DD-RSH-CAM": 0.61}, {"member": "Si (Fd-3m)", "r²SCAN": 1.06, "HSE06": 0.91, "DD-RSH-CAM": 0.87}, {"member": "SiC (F-43m)", "note": "None was found in r²SCAN and HSE06.", "DD-RSH-CAM": 2.34}, {"member": "SiC (P6_3mc)", "r²SCAN": 2.67, "HSE06": 2.37, "DD-RSH-CAM": 2.23}, {"member": "Si2CN4 (Aea2)", "r²SCAN": 2.97, "HSE06": 2.6, "DD-RSH-CAM": 2.64}, {"member": "Si3N4 (P6_3/m)", "r²SCAN": 2.98, "HSE06": 2.55, "DD-RSH-CAM": 2.57}, {"member": "ZrSiO4 (I4_1/amd)", "r²SCAN": 4.21, "HSE06": 3.76, "DD-RSH-CAM": 4.08}, {"member": "Si3N4 (P31c)", "r²SCAN": 3.38, "HSE06": 2.93, "DD-RSH-CAM": 2.96}, {"member": "Si2ON2 (Cmc2_1)", "r²SCAN": 3.73, "HSE06": 3.29, "DD-RSH-CAM": 3.5}, {"member": "SiO2 (P3_221)", "r²SCAN": 5.09, "HSE06": 4.63, "DD-RSH-CAM": 5.68}], "agreement": {"margin": 0.05, "all methods": {"on_each_member's_sign": {"agree": 10, "disagree": 0}, "on_each_pair's_order": {"agree": 43, "disagree": 0, "too_close_to_tell": 2}}, "r²SCAN against DD-RSH-CAM": {"on_each_member's_sign": {"agree": 10, "disagree": 0}, "on_each_pair's_order": {"agree": 43, "disagree": 0, "too_close_to_tell": 2}, "mean_difference": 0.197, "mean_absolute_difference_as_percent_of_the_mean_size": 12.2, "mean_absolute_difference_in_changes_between_members_as_percent_of_their_mean_size": 15.3}, "HSE06 against DD-RSH-CAM": {"on_each_member's_sign": {"agree": 10, "disagree": 0}, "on_each_pair's_order": {"agree": 43, "disagree": 0, "too_close_to_tell": 2}, "mean_difference": -0.138, "mean_absolute_difference_as_percent_of_the_mean_size": 7.6, "mean_absolute_difference_in_changes_between_members_as_percent_of_their_mean_size": 17.7}}}, {"quantity": "formation energy from the elements at 0 K, with the Fermi level in mid-gap, in eV", "methods_and_checks": ["The guest comes from its element at 0 K, and any atom that it replaces returns to its own, so no compound limits their chemical potentials. The Fermi level is in the middle of HSE06's gap, and each method has its own lowest charge there. The elements have r²SCAN's structures and magnetic orders in each method, but for weak moments and moves worth under 0.05 eV, and any change that r²SCAN found in a larger supercell is added in each. Unless it's noted otherwise, the r²SCAN and rev-vdW-DF2 values are VASP's, shifted by our DFT code's difference from it on single points in r²SCAN. The HSE06 value comes from the same code and supercells as its levels, with no dispersion forces. The rev-vdW-DF2 value comes from single points in VASP on r²SCAN's structures and spins, at each charge within 0.5 eV of the lowest in r²SCAN. HSE06's and rev-vdW-DF2's formation energies haven't been checked against measurements."], "members": [{"member": "GeSi3 (P-4m2)", "note": "HSE06's value rests on elemental Cr, and a hybrid is poorly suited to a magnetic metal.", "r²SCAN": 2.12, "HSE06": 2.29, "rev-vdW-DF2": 2.27}, {"member": "GeSi (F-43m)", "note": "HSE06's value rests on elemental Cr, and a hybrid is poorly suited to a magnetic metal.", "r²SCAN": 1.94, "HSE06": 2.14, "rev-vdW-DF2": 2.13}, {"member": "Si (Fd-3m)", "r²SCAN": 2.38, "rev-vdW-DF2": 2.5}, {"member": "SiC (F-43m)", "note": "HSE06's value rests on elemental Cr, and a hybrid is poorly suited to a magnetic metal.", "r²SCAN": 2.36, "HSE06": 2.66, "rev-vdW-DF2": 2.54}, {"member": "SiC (P6_3mc)", "note": "HSE06's value rests on elemental Cr, and a hybrid is poorly suited to a magnetic metal.", "r²SCAN": 2.39, "HSE06": 2.69, "rev-vdW-DF2": 2.57}, {"member": "Si2CN4 (Aea2)", "note": "The charge in mid-gap is 0 in r²SCAN, −1 in HSE06, 0 in rev-vdW-DF2. HSE06's value rests on elemental Cr, and a hybrid is poorly suited to a magnetic metal.", "r²SCAN": 2.8, "HSE06": 2.72, "rev-vdW-DF2": 2.87}, {"member": "Si3N4 (P6_3/m)", "note": "The charge in mid-gap is 0 in r²SCAN, −1 in HSE06, 0 in rev-vdW-DF2. HSE06's value rests on elemental Cr, and a hybrid is poorly suited to a magnetic metal.", "r²SCAN": 2.85, "HSE06": 2.71, "rev-vdW-DF2": 2.99}, {"member": "ZrSiO4 (I4_1/amd)", "note": "HSE06's value rests on elemental Cr, and a hybrid is poorly suited to a magnetic metal.", "r²SCAN": 3.56, "HSE06": 3.69, "rev-vdW-DF2": 3.59}, {"member": "Si3N4 (P31c)", "note": "The charge in mid-gap is 0 in r²SCAN, −1 in HSE06, 0 in rev-vdW-DF2. HSE06's value rests on elemental Cr, and a hybrid is poorly suited to a magnetic metal.", "r²SCAN": 2.54, "HSE06": 2.62, "rev-vdW-DF2": 2.71}, {"member": "Si2ON2 (Cmc2_1)", "note": "The charge in mid-gap is 0 in r²SCAN, −1 in HSE06, 0 in rev-vdW-DF2. HSE06's value rests on elemental Cr, and a hybrid is poorly suited to a magnetic metal.", "r²SCAN": 3.06, "HSE06": 3.24, "rev-vdW-DF2": 3.1}, {"member": "SiO2 (P3_221)", "note": "HSE06's value rests on elemental Cr, and a hybrid is poorly suited to a magnetic metal.", "r²SCAN": 3.77, "HSE06": 3.92, "rev-vdW-DF2": 3.7}], "agreement": {"margin": 0.1, "all methods": {"on_each_member's_sign": {"agree": 11, "disagree": 0}, "on_each_pair's_order": {"agree": 43, "disagree": 0, "too_close_to_tell": 12}}, "rev-vdW-DF2 against r²SCAN": {"on_each_member's_sign": {"agree": 11, "disagree": 0}, "on_each_pair's_order": {"agree": 51, "disagree": 0, "too_close_to_tell": 4}, "mean_difference": 0.109, "mean_absolute_difference_as_percent_of_the_mean_size": 4.5, "mean_absolute_difference_in_changes_between_members_as_percent_of_their_mean_size": 13.9}, "HSE06 against r²SCAN": {"on_each_member's_sign": {"agree": 10, "disagree": 0}, "on_each_pair's_order": {"agree": 35, "disagree": 0, "too_close_to_tell": 10}, "mean_difference": 0.129, "mean_absolute_difference_as_percent_of_the_mean_size": 6.3, "mean_absolute_difference_in_changes_between_members_as_percent_of_their_mean_size": 23.3}}}]}